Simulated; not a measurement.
{"formula": "RbCoTaS3", "space_group": "P2_1/m", "property": "band gap", "method": {"name": "HSE06, without phonons or spin–orbit coupling", "program": "dft", "known_error": "In our tests on 44 magnetic insulators of 3d metals, HSE06 missed the measured gap, mostly an edge of absorption, by 0.7 eV on average, and was usually too wide."}, "notes": ["The least direct gap is taken within one spin.", "HSE06's band edges were sought on its k-mesh, at points where the ground state's bands lie at or near their edges, and where its own levels pointed to a narrower gap. So a place that symmetry doesn't fix is usually taken from those bands, and is only rough.", "HSE06 can open a false gap in a magnetic chalcogenide, pnictide or intermetallic compound of V, Cr, Fe, Co or Ni that is really a metal, or make a real gap far too wide: in one of our tests three times the measured one.", "HSE06 with spin–orbit coupling isn't set up here for magnets.", "Spin–orbit coupling, which is left out, may change this gap.", "Coordinates of k are in the reciprocal axes of the conventional cell.", "The remaining notes are on the crystal's structure and ground state.", "Without a U, r²SCAN can turn an insulating sulfide or selenide with moments into a metal, as r²SCAN did GaV₄S₈ in our tests, though most such metals had no gap in HSE06 either.", "r²SCAN can give a metal moments that are too large, or that the real one lacks, and can choose the wrong order.", "r²SCAN puts the magnetic metals Cr, Fe and Co too low in energy beside many of their compounds, so this crystal's energy above the hull may be too high."], "caution": "The crystal's structure or ground state is in some doubt; see the notes after the results.", "structure": {"cell": {"a": 8.673, "b": 3.531, "c": 9.382, "beta": 116.52}, "sites": [["Rb", "2e", 0.2406, 0.25, 0.2577], ["Co", "2e", 0.0851, 0.25, 0.6061], ["Ta", "2e", 0.6993, 0.25, 0.1721], ["S", "2e", 0.1185, 0.25, 0.8576], ["S", "2e", 0.5262, 0.25, 0.8643], ["S", "2e", 0.7861, 0.25, 0.4524]], "relaxed_in": "r²SCAN", "starting_structure": "a guess, made by putting other elements into a known structure and scaling its cell"}, "values": {"band_gap_eV": 0.12, "gap_type": "between opposite spins", "valence_top_at": "near k = (0.49, 0.17, −0.49)", "conduction_bottom_at": "zone-boundary point k = (0, 0, 0.5)", "least_direct_gap_eV": 0.92, "least_direct_gap_at": "near k = (0.49, 0.16, −0.49)", "band_gap_with_spin_orbit_eV": null}, "ground_state": {"method": "r²SCAN", "program": "dft", "energy_above_hull_meV_per_atom": 32, "band_gap_eV": 0.0, "band_gap_with_spin_orbit_eV": 0.0, "magnetic_order": "ferromagnetic", "kind_of_order_is_decided_in_this_method": false}, "notes_on_the_results": {"notes": ["The valence top is in the minority spin, and the conduction bottom in the other.", "The remaining notes are on the crystal's structure and ground state.", "The magnetic order is undecided, since the lowest states are too close to rank with confidence."]}, "run_times": {"this_property": ["HSE06 single point with band energies, 5 runs (12 atoms, 72 k-points, spin-polarised): from 1.7 min (bands at 20 k-points) to 3.5 min (bands at 21 k-points) on 16 vCPUs (Intel Xeon), summing to 12 min.", "PBEsol+U single point, 2 runs (12 atoms, 12 k-points, spin-polarised): 12 to 14 s each on 4 vCPUs (Intel Xeon).", "PBEsol+U search for the lowest filling of the orbitals (12 atoms, 12 k-points, spin-polarised, light settings): 63 s on 4 vCPUs (Intel Xeon).", "Together these used 3.2 vCPU-hours."]}}